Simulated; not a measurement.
{"material": "amorphous SiO₂/largely crystalline HfO₂ with an oxide layer of Dy, at 3.6×10¹⁴ cations/cm²", "family": "thinner and thicker dipole layers between amorphous silica and largely crystalline hafnia", "design": {"dopant": "Dy", "codopant": null, "share": 50, "cations": 4}, "added_cations_1e14_per_cm2": {"Dy": 3.63}, "method": "Learned potentials made this structure. NEP89 quenched the two films, and PET-MAD relaxed them, and then, with every mass set to 25 u, melted the middle of the stack at 5000 K, held it at 3200 K for 4.5 ps, cooled it to 1400 K in 9 ps and then to 100 K, and relaxed it. r²SCAN in our DFT code at 500 eV (PAW, Γ point, dipole correction) then relaxed it for up to 12 steps, towards 0.12 eV/Å. Atoms tagged 0 stayed where the potentials put them, and those tagged 2 moved as one body. The undoped stacks' and crystalline oxides' values were calculated beforehand in our DFT code, with the same PAW files. A threshold shift is the vacuum step of a blank, which is the same stack with a layer of HfO₂, less this stack's. The learned potential is poor for open 4f shells, so it melted Y in place of Dy, and only the DFT relaxation tells the two apart. There Dy is trivalent, with its 4f electrons held in the core, so their levels are left out of the gap. The blank's layer has as many cations as this one. What HSE06 adds to the blank is taken from a blank with eight. No cell was tested for whether bonds still join the silica to the hafnia.", "check_against_measurements": "At this dose the method failed its check. With La, Al and Y, mean shifts from the blank were 0.165 V off, where predicting no shift gives 0.166, though the three came out in the measured order. From the stack with no layer, which wasn't the check's zero, they were 0.05 V off. The measured values were interpolated or scaled from other doses, and the other elements and quantities are unchecked at this one. Measured with Dy alone, in other stacks: about −0.25 V from a 1 nm cap, of which an unknown share reached the interface (Van Elshocht et al., Journal of Vacuum Science and Technology B 27, 209, 2009).", "limits": "There is no silicon channel, gate metal or fixed charge, and the layer was put at the interface by hand. The potentials have no explicit long-range electrostatics. PET-MAD's energies favour large dipoles more than r²SCAN's do, so it probably exaggerates differences between layers. The slab's free faces can set its gap. The melt's height is fixed by an assumed volume for each oxide, which the added thickness mostly repeats.", "note": "This is one small glass. Its step scatters from glass to glass by 0.6 to 1.2 V, depending on the layer, so only the mean of many is a prediction. A state's shares are as our DFT code divides it among the atoms, and another division would give other shares.", "caution": "Some of these results are doubtful; see the notes after them.", "zero_of_the_shifts": "The blank only adds HfO₂ to HfO₂, which should shift nothing, yet its vacuum step lies 0.21 ± 0.05 V from that of the stack with no layer, for an unknown cause. So the zero of these shifts is unsure by about that much, and those from the blank were mostly more negative than the measured ones. This layer's mean shift is negative from the blank and positive from the stack with no layer, so the calculation doesn't show which way it moves a threshold.", "threshold_shift_of_all_cells_V": {"mean": -0.096, "standard_error": 0.072, "cells": 127, "mean_from_the_stack_with_no_layer": 0.116}, "r2SCAN": {"vacuum_step_hafnia_less_silica_eV": -1.511, "slab_gap_eV": 3.916, "highest_filled_state_shares": {"O": 0.95, "Si": 0.0, "Hf": 0.05, "Dy": 0.0}, "lowest_empty_state_shares": {"O": 0.45, "Si": 0.0, "Hf": 0.54, "Dy": 0.0}, "threshold_shift_V": 0.156, "largest_force_left_eV_per_angstrom": 0.081, "dopants": {"Dy": {"effective_coordination_number": 5.31, "oxygen_bond_angstrom": 2.24, "share_of_its_oxygens_on_Si": 0.61, "share_of_its_oxygens_on_Hf": 0.61}}, "Si_O_Si_bridges": 39, "oxygens_on_one_Si": 18, "O_O_bonds": 0}, "structure_from_the_learned_potentials": {"cell_angstrom": [10.5, 10.5, 28.0], "elements": "O O O O O O Si Si O Si Si O Si Si O O O Si O O O O O Si O Si O O O O O O Si O O Si Si Si O Si O O O O Si O O O Si O O Si Si Si O Si O O O Si O Si O O O Si O O O Si O O O Hf O Hf O O Hf O O O O O Hf Hf O O O O O O Hf O Hf O O O O Hf O O O O O O Hf Hf Hf Hf O O Hf O O O Hf Hf O O O Hf O O O Hf Hf Hf O Hf O O O Hf Hf O O Hf O O O O O Hf O O O O Dy Dy Dy Dy O O", "tags": "0100101101011100000011111000011001011101100101010000111000100011111111112112211222121222121121121111222111121211222221222121222221211211121121111111111111", "positions_angstrom": [[6.141, 8.973, 7.406], [5.257, 3.821, 13.121], [9.391, 1.949, 9.165], [10.166, 5.298, 6.359], [1.106, 7.631, 9.836], [6.963, 2.756, 8.518], [8.346, 3.194, 9.301], [9.765, 7.105, 12.402], [1.742, 6.793, 5.587], [4.393, 8.708, 10.643], [8.683, 5.002, 6.966], [8.686, 0.534, 11.191], [5.44, 2.21, 13.227], [1.677, 9.221, 12.215], [5.403, 3.307, 6.56], [3.148, 7.397, 7.764], [1.824, 9.548, 8.089], [3.17, 6.574, 6.36], [3.683, 3.306, 8.538], [4.172, 9.455, 9.155], [5.462, 9.13, 11.84], [0.178, 9.687, 15.506], [2.278, 2.737, 10.663], [2.765, 3.923, 9.774], [4.944, 7.266, 10.185], [0.199, 6.823, 6.11], [8.494, 9.266, 6.682], [4.538, 7.1, 5.631], [6.724, 8.22, 5.11], [1.478, 4.97, 9.472], [5.45, 6.337, 13.17], [7.877, 6.436, 6.744], [0.592, 8.653, 8.676], [9.903, 6.211, 11.037], [10.077, 9.801, 9.159], [9.035, 0.426, 9.614], [0.954, 6.139, 10.466], [1.575, 10.295, 15.069], [7.638, 0.006, 8.92], [6.216, 5.029, 12.556], [2.285, 9.601, 13.742], [3.407, 5.007, 6.611], [8.854, 4.558, 8.539], [1.742, 5.915, 11.914], [5.357, 8.448, 6.049], [8.295, 7.668, 12.648], [4.016, 9.436, 6.391], [6.842, 9.621, 14.636], [8.147, 7.855, 5.9], [7.968, 3.675, 6.28], [6.979, 1.038, 6.572], [7.304, 10.127, 7.393], [1.251, 5.23, 13.292], [5.107, 5.697, 10.004], [8.651, 1.908, 13.366], [4.506, 4.257, 7.527], [0.11, 7.644, 7.512], [5.345, 5.358, 8.44], [7.688, 4.904, 13.181], [3.329, 9.028, 7.839], [9.567, 7.525, 5.132], [6.842, 2.643, 6.908], [8.187, 3.174, 10.929], [7.245, 6.945, 15.194], [1.16, 0.072, 11.591], [8.015, 1.841, 11.884], [3.81, 4.92, 10.537], [3.099, 6.798, 17.04], [6.323, 5.183, 10.951], [9.81, 4.807, 17.886], [0.42, 8.227, 12.489], [8.563, 5.539, 17.111], [10.302, 3.66, 22.888], [2.279, 2.8, 19.182], [2.737, 9.998, 16.179], [10.3, 10.35, 21.363], [5.051, 9.232, 21.075], [6.511, 5.252, 19.234], [6.736, 8.522, 16.374], [5.05, 6.51, 20.876], [5.051, 3.98, 21.066], [6.799, 3.66, 22.885], [0.67, 5.166, 17.037], [8.55, 9.235, 21.07], [5.189, 0.933, 18.631], [6.801, 5.098, 21.356], [10.303, 6.466, 22.828], [10.298, 1.216, 22.839], [8.428, 8.567, 17.324], [1.55, 9.23, 21.071], [8.782, 0.894, 16.771], [1.056, 8.339, 17.991], [1.55, 7.758, 22.46], [1.531, 1.384, 14.778], [1.636, 6.527, 18.598], [8.552, 3.985, 21.074], [4.012, 1.464, 13.229], [9.021, 3.413, 18.281], [5.227, 10.208, 16.979], [6.466, 8.133, 13.295], [5.058, 1.259, 20.879], [8.551, 6.512, 20.873], [3.298, 8.906, 22.89], [9.581, 3.554, 15.369], [3.509, 10.316, 19.131], [6.399, 1.689, 12.036], [4.735, 6.191, 18.703], [1.551, 2.511, 22.464], [8.477, 1.444, 18.743], [5.05, 7.759, 22.462], [7.17, 3.88, 15.576], [5.43, 7.84, 17.8], [10.303, 5.096, 21.356], [3.301, 6.463, 22.832], [1.555, 6.507, 20.874], [10.299, 8.907, 22.887], [3.301, 10.344, 21.362], [3.529, 8.845, 17.715], [6.8, 6.466, 22.831], [6.801, 8.908, 22.888], [8.552, 1.265, 20.879], [8.095, 2.076, 15.231], [1.553, 3.978, 21.07], [6.957, 0.138, 19.259], [3.302, 3.657, 22.887], [3.302, 5.096, 21.357], [8.55, 7.762, 22.458], [5.052, 2.512, 22.461], [3.303, 1.215, 22.831], [6.907, 4.243, 17.572], [1.547, 1.258, 20.881], [3.964, 2.459, 18.393], [6.083, 1.709, 14.657], [6.801, 10.35, 21.363], [8.502, 5.313, 14.919], [1.207, 2.572, 17.693], [4.843, 8.186, 14.962], [8.551, 2.512, 22.465], [6.668, 2.312, 17.969], [10.042, 0.168, 19.08], [6.805, 1.218, 22.839], [10.41, 5.416, 19.271], [3.021, 4.886, 19.191], [10.063, 9.547, 17.391], [2.977, 8.619, 11.45], [0.96, 3.66, 13.278], [2.279, 5.354, 14.541], [5.182, 5.097, 16.986], [1.185, 3.406, 15.639], [4.226, 6.124, 15.217], [1.917, 1.829, 12.466], [4.593, 10.38, 14.801], [10.236, 6.022, 13.662], [3.279, 7.582, 19.315]]}, "structure_after_r2SCAN": {"cell_angstrom": [10.5, 10.5, 28.0], "elements": "O O O O O O Si Si O Si Si O Si Si O O O Si O O O O O Si O Si O O O O O O Si O O Si Si Si O Si O O O O Si O O O Si O O Si Si Si O Si O O O Si O Si O O O Si O O O Si O O O Hf O Hf O O Hf O O O O O Hf Hf O O O O O O Hf O Hf O O O O Hf O O O O O O Hf Hf Hf Hf O O Hf O O O Hf Hf O O O Hf O O O Hf Hf Hf O Hf O O O Hf Hf O O Hf O O O O O Hf O O O O Dy Dy Dy Dy O O", "tags": "0100101101011100000011111000011001011101100101010000111000100011111111112112211222121222121121121111222111121211222221222121222221211211121121111111111111", "positions_angstrom": [[6.141, 8.973, 7.406], [5.237, 3.933, 13.035], [9.391, 1.949, 9.165], [10.166, 5.298, 6.359], [1.147, 7.67, 9.833], [6.963, 2.756, 8.518], [8.348, 3.195, 9.293], [9.737, 7.205, 12.335], [1.742, 6.793, 5.587], [4.344, 8.743, 10.644], [8.683, 5.002, 6.966], [8.648, 0.561, 11.194], [5.39, 2.327, 13.136], [1.602, 9.363, 12.15], [5.403, 3.307, 6.56], [3.148, 7.397, 7.764], [1.824, 9.548, 8.089], [3.17, 6.574, 6.36], [3.683, 3.306, 8.538], [4.172, 9.455, 9.155], [5.444, 9.187, 11.787], [0.065, 9.895, 15.459], [2.164, 2.778, 10.614], [2.744, 3.936, 9.748], [4.785, 7.261, 10.212], [0.199, 6.823, 6.11], [8.494, 9.266, 6.682], [4.538, 7.1, 5.631], [6.724, 8.22, 5.11], [1.499, 5.032, 9.435], [5.44, 6.458, 13.16], [7.877, 6.436, 6.744], [0.592, 8.653, 8.676], [9.901, 6.278, 10.992], [10.077, 9.801, 9.159], [9.034, 0.427, 9.622], [0.96, 6.183, 10.44], [1.472, 10.477, 15.022], [7.638, 0.006, 8.92], [6.196, 5.155, 12.528], [2.166, 9.819, 13.673], [3.407, 5.007, 6.611], [8.854, 4.558, 8.539], [1.744, 5.989, 11.884], [5.357, 8.448, 6.049], [8.27, 7.768, 12.592], [4.016, 9.436, 6.391], [6.768, 9.794, 14.596], [8.147, 7.855, 5.9], [7.968, 3.675, 6.28], [6.979, 1.038, 6.572], [7.304, 10.127, 7.393], [1.2, 5.339, 13.252], [5.066, 5.716, 9.996], [8.588, 1.99, 13.353], [4.506, 4.257, 7.527], [0.11, 7.644, 7.512], [5.345, 5.358, 8.44], [7.671, 5.03, 13.142], [3.329, 9.028, 7.839], [9.567, 7.525, 5.132], [6.842, 2.643, 6.908], [8.195, 3.214, 10.916], [7.202, 7.15, 15.148], [1.073, 0.19, 11.488], [7.982, 1.886, 11.86], [3.818, 4.867, 10.548], [2.98, 7.038, 16.975], [6.324, 5.294, 10.926], [9.69, 5.028, 17.828], [0.382, 8.332, 12.429], [8.44, 5.749, 17.05], [10.153, 3.94, 22.813], [2.164, 3.059, 19.137], [2.651, 10.144, 16.096], [10.152, 10.631, 21.288], [4.902, 9.512, 21.0], [6.372, 5.483, 19.161], [6.652, 8.721, 16.334], [4.901, 6.79, 20.801], [4.902, 4.261, 20.991], [6.65, 3.941, 22.811], [0.529, 5.396, 16.952], [8.402, 9.516, 20.995], [5.053, 1.198, 18.543], [6.652, 5.379, 21.281], [10.154, 6.747, 22.753], [10.15, 1.497, 22.765], [8.333, 8.744, 17.302], [1.401, 9.511, 20.996], [8.661, 1.081, 16.732], [0.944, 8.602, 17.938], [1.401, 8.039, 22.385], [1.472, 1.573, 14.784], [1.497, 6.781, 18.512], [8.403, 4.266, 20.999], [3.958, 1.588, 13.127], [8.903, 3.64, 18.236], [5.109, 10.444, 16.916], [6.452, 8.268, 13.277], [4.91, 1.54, 20.804], [8.402, 6.793, 20.798], [3.149, 9.187, 22.815], [9.494, 3.719, 15.322], [3.373, 10.591, 19.062], [6.362, 1.757, 11.982], [4.604, 6.429, 18.632], [1.402, 2.792, 22.39], [8.338, 1.686, 18.687], [4.901, 8.04, 22.388], [7.081, 4.081, 15.512], [5.308, 8.071, 17.732], [10.154, 5.377, 21.282], [3.152, 6.744, 22.757], [1.406, 6.788, 20.799], [10.15, 9.188, 22.812], [3.152, 10.625, 21.287], [3.411, 9.088, 17.681], [6.651, 6.747, 22.756], [6.652, 9.189, 22.814], [8.403, 1.546, 20.804], [7.996, 2.262, 15.188], [1.404, 4.259, 20.995], [6.805, 0.398, 19.193], [3.153, 3.938, 22.812], [3.153, 5.377, 21.282], [8.401, 8.043, 22.383], [4.903, 2.793, 22.386], [3.154, 1.496, 22.756], [6.778, 4.483, 17.493], [1.398, 1.539, 20.807], [3.831, 2.731, 18.29], [6.005, 1.868, 14.593], [6.652, 10.631, 21.289], [8.445, 5.495, 14.873], [1.057, 2.826, 17.69], [4.791, 8.364, 14.875], [8.402, 2.793, 22.39], [6.546, 2.551, 17.886], [9.903, 0.412, 19.032], [6.656, 1.498, 22.764], [10.275, 5.675, 19.196], [2.884, 5.142, 19.118], [9.927, 9.784, 17.347], [2.934, 8.751, 11.464], [0.903, 3.775, 13.24], [2.198, 5.484, 14.522], [5.07, 5.341, 16.905], [1.099, 3.599, 15.601], [4.112, 6.338, 15.169], [1.846, 1.914, 12.445], [4.515, 10.542, 14.733], [10.206, 6.147, 13.609], [3.149, 7.816, 19.251]]}, "notes_on_the_results": {"known_limit": "Where our DFT code holds a lanthanide's 4f shell in the core, it uses pslibrary's PAW files with an added f projector. That projector was set by agreement with VASP, so a repeat in VASP isn't wholly independent. "}, "run_times": ["melt and quench of 2 cells with the learned potential PET-MAD, 64 runs (154 atoms): 2,453 to 8,651 s each on 4 vCPUs (AMD EPYC, Intel Xeon).", "r²SCAN relaxation in our DFT code, 128 runs (154 atoms): 119 to 1,497 s each on 16 vCPUs (AMD EPYC, Intel Xeon).", "HSE06 single point in our DFT code, 4 runs (154 atoms): 420 to 805 s each on 16 vCPUs (AMD EPYC, Intel Xeon)."]}